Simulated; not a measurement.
{"fragment": "CH2N", "formula": "CH2N", "face": "MnP-type RhSi(011)", "about": "Part of a network of reactions for the thermal atomic layer deposition of RhSi on itself. The slab was cut from the crystal at rev-vdW-DF2's lattice (a = 5.570, b = 3.107, c = 6.393 Å), and is 7.0 Å thick, with its lowest 50% of atoms held and Si outermost. In rev-vdW-DF2 it had the lowest surface energy of 38 endings of 9 low-index faces that aren't polar, each in its smallest cell, at chemical potentials midway between those of the film's equilibria with its two neighbouring solids. In rev-vdW-DF2's tests of this slab with Cl, CO and an adatom, a finer k-mesh than the energies' moved an energy of adsorption by up to 0.02 eV (1.2%), and more held layers by 0.05 eV (3.8%), where the percentages are of those energies' mean size. The film is taken to be this form of the crystal, though it may grow in another, or be amorphous.", "method": "Plane-wave PAW DFT. rev-vdW-DF2 made the structures and vibrations, from starts that learned potentials proposed, and r²SCAN+rVV10, optB88-vdW and RPBE are single points on those structures. optB88-vdW is close kin to rev-vdW-DF2, so their agreement shows little, and RPBE has no dispersion, so it binds large fragments too weakly. A star marks what is adsorbed. Each fragment is alone in its cell on a clean face, where a film that grows is crowded and rough. Energies are electronic, with no zero-point energy unless they say so. The slab is Rh48Si48, with its lowest 48 atoms held, in a cell of 1.58 nm² by 25 Å, with a dipole correction. Its k-mesh is 2×2 shifted for structures and 2×2 shifted for energies, which are extrapolated from a Gaussian smearing of 0.2 eV. Each energy had a search for lower electronic states. rev-vdW-DF2's also tested for a magnet, and the other methods have spin only where it found one. Free molecules and solids were relaxed in rev-vdW-DF2 too, in cells and meshes of their own, and each method has one cutoff for them and the slab. Atoms count as bonded within 1.22 times the sum of their covalent radii plus 0.1 Å, and hollows of different stacking aren't told apart. Wavenumbers are with the slab held still, so by the reduced mass the stretch of a bond to one of its atoms is too low, by up to about half where that atom is much the lighter.", "search": "The learned potential PET-MAD relaxed 40 starts, which were made by docking it at random sites. It then tried 16 changes to the lowest. Another learned potential relaxed 96 more starts. DFT relaxed 5 of the proposed structures.", "known_errors": ["Against 9 binding energies of H, O and small molecules on Ru, Rh and Ir, derived from measurements, the mean absolute error was 0.33 eV (29% of the mean size) in rev-vdW-DF2, 0.49 (43%) in r²SCAN+rVV10, 0.33 (29%) in optB88-vdW and 0.29 (25%) in RPBE. In rev-vdW-DF2, all of them were too strong. RPBE's error is mostly that of NH₃ and two alkanes, which it binds too weakly or not at all. In rev-vdW-DF2, 7 differences between them of over 0.2 eV (0.61 on average) were 25% off, and 100% had the right sign. So rev-vdW-DF2 missed our pass mark (0.2 eV and 25%, with differences under 50% off and 85% right in sign). Trends between faces are barely tested. No measured case had a halogen, a precursor or a large ligand, or was on Mo or a compound.", "A random 75 early fragments were searched again, about three times as hard and from another seed. In rev-vdW-DF2 that found a state over 0.1 eV lower (3% of a mean formation energy) in 6 of them, by at most 0.8 eV. The larger ones among them had had about 50 to 65 starts on PET-MAD, where later ones have 112."], "first_starts_that_became_something_else_on_PET-MAD": {"HCN* + H*": 1}, "formation_energy_eV": {"reaction": "CH4(g) + NH3(g) → CH2N* + 2.5 H2(g)", "rev-vdW-DF2": 1.57, "r²SCAN+rVV10": 1.76, "optB88-vdW": 1.43, "RPBE": 2.02, "range": "0.59 eV, 35% of their mean size (0.33 eV without RPBE)", "signs": "agree"}, "in_rev-vdW-DF2": {"bonded": "N to 1 Si", "bonds_to_the_slab_Å": {"N4–Si(s)": [1.73]}, "own_bonds_Å": {"C1–H2": 1.1, "C1–H3": 1.11, "C1–N4": 1.27}, "bader_charge_e": -0.76, "bader_charges_e": {"C1": 0.73, "H2": 0.04, "H3": 0.03, "N4": -1.56}, "work_function_eV": {"clean": 4.84, "with_it": 4.75}, "largest_move_of_a_slab_atom_Å": 0.24, "poses_and_their_eV_above_it_on_the_structures_mesh": [["N to 1 Si", 0.0], ["N to 1 Rh and 1 Si", 0.14]], "structure_Å": "C1 0.00 0.00 2.71; H2 -0.10 0.07 3.81; H3 0.93 -0.47 2.33; N4 -0.91 0.45 1.96; Si(s) -1.13 0.55 0.24"}, "run_times": ["a search for a fragment's poses with the learned potential PET-MAD (100 atoms): 382 s on 16 vCPUs (Intel Xeon).", "relaxations with a learned potential, and not DFT (100 atoms): 16 s on one shared H100.", "rev-vdW-DF2 relaxation of a slab, 6 runs (96 to 100 atoms): 34 to 779 s each on 16 vCPUs (AMD EPYC, Intel Xeon).", "rev-vdW-DF2 single point on a slab, with a search for lower electronic states, 3 runs (96 to 100 atoms): 30 to 392 s each on 16 vCPUs (AMD EPYC, Intel Xeon).", "r²SCAN+rVV10 single point on a slab, with a search for lower electronic states, 2 runs (96 to 100 atoms): 138 to 565 s each on 16 vCPUs (AMD EPYC, Intel Xeon).", "optB88-vdW single point on a slab, with a search for lower electronic states, 2 runs (96 to 100 atoms): 26 to 44 s each on 16 vCPUs (AMD EPYC).", "RPBE single point on a slab, with a search for lower electronic states, 2 runs (96 to 100 atoms): 19 to 31 s each on 16 vCPUs (AMD EPYC, Intel Xeon).", "rev-vdW-DF2 force constants of an adsorbate by finite differences in the DFT code (100 atoms): 445 s on 16 vCPUs (AMD EPYC)."]}